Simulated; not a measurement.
{"formula": "FeRhPd2Pt2", "space_group": "Pmc2_1", "property": "electric field gradients and quadrupole couplings", "method": {"name": "r²SCAN", "program": "our DFT code", "known_error": "These runs use our DFT code's usual PAW data, as the ground state did."}, "notes": ["The gradients are for atoms at rest. Vzz is the tensor's principal value of largest size. A coupling is the size of eQVzz/h, for the isotope's tabulated quadrupole moment Q (Stone, IAEA, INDC(NDS)-0833, 2021). A site's number counts its element's sites in the structure's order.", "Spin–orbit coupling is left out, which can move the gradients at and beside Pt. In our tests it moved some heavy elements' by next to nothing, and Bi's in Bi₂Se₃ by over half.", "The gradients are those of the magnetic state, whose order, uneven filling of the orbitals or slight distortion can give a site a gradient or an asymmetry that the structure's symmetry forbids. Where it makes a site's atoms differ, the largest is given. An NQR line leaves out the hyperfine field of that order, which would split it.", "The remaining notes are on the crystal's structure and ground state.", "r²SCAN puts the magnetic metals Cr, Fe and Co too low in energy beside many of their compounds, so one that has been made can seem unstable, most of all where that element is among its competing phases.", "r²SCAN can give a metal moments that are too large, or that the real one lacks, and can choose the wrong order."], "caution": "Some of these results are doubtful; see the notes after them.", "values": {"sites": {"Fe": {"Vzz_1e21_V_per_m2": 1.17, "asymmetry": 0.25}, "Rh": {"Vzz_1e21_V_per_m2": 0.86, "asymmetry": 0.54}, "Pd1": {"Vzz_1e21_V_per_m2": null}, "Pd2": {"Vzz_1e21_V_per_m2": 0.81, "asymmetry": 0.39, "isotope": "105Pd", "quadrupole_coupling_size_MHz": 12.9, "highest_NQR_line_MHz": 3.77}, "Pt1": {"Vzz_1e21_V_per_m2": -2.75, "asymmetry": 0.55, "Vzz_axis": "along a"}, "Pt2": {"Vzz_1e21_V_per_m2": -1.53, "asymmetry": 0.57, "Vzz_axis": "at 68° to its shortest bond (to Rh)"}}}, "structure": {"cell": {"a": 3.842, "b": 8.26, "c": 5.475}, "sites": [["Fe", "2a", 0, 0.1643, 0], ["Rh", "2b", 0.5, -0.0001, 0.2489], ["Pd", "2a", 0, 0.495, 0.9997], ["Pd", "2b", 0.5, 0.3279, 0.7513], ["Pt", "2a", 0, 0.1571, 0.4994], ["Pt", "2b", 0.5, 0.3249, 0.245]], "relaxed_in": "r²SCAN", "starting_structure": "a calculated one from the Alexandria database"}, "ground_state": {"method": "r²SCAN", "program": "our DFT code", "energy_above_hull_meV_per_atom": 11, "magnetic_order": "ferromagnetic"}, "notes_on_the_results": {"notes": ["In 10²¹ V/m², Vzz comes out as +0.66 (asymmetry 0.47) at Pd1. That isn't given as a value, since it changes much with the k-points.", "At Pt2, a coarser mesh of k-points changes the gradient by 16%.", "By Löwdin's projections in our DFT code, Pt1's d orbitals hold 8.95 electrons, and dxy + dx²−y² − (dxz + dyz)/2 − dz² is +0.06, with z along the axis of Vzz; Pt2's d orbitals hold 9.01 electrons, and dxy + dx²−y² − (dxz + dyz)/2 − dz² is +0.02, with z along the axis of Vzz. These counts move charge from anions to cations, so they compare only between sites with like neighbours, and to about 0.03 electron. A positive imbalance makes Vzz more positive, but uneven p orbitals, which aren't counted, often outweigh it.", "The gradient at Pd2, Pt1 and Pt2 is what is left of large parts that cancel. In our repeats of gradients over 0.3 × 10²¹ V/m² that passed our other checks, our DFT code's and VASP's sizes differed by over a quarter at 3 of 36 sites of Pd.", "At Fe, Rh and Pd2, a coarser mesh of k-points may change the gradient by up to a quarter, or by 0.04 × 10²¹ V/m² where it is small.", "We haven't compared a gradient at Pt1 and Pt2 with measurement, so the known error doesn't cover it."]}, "run_times": {"this_property": ["Our DFT code, r²SCAN single point with electric field gradients (12 atoms, 1,080 k-points, spin-polarised): 4.2 min on 16 vCPUs (Intel Xeon).", "Our DFT code, r²SCAN single point with electric field gradients on a coarser k-mesh as a check (12 atoms, 480 k-points, spin-polarised): 6.8 min on 4 vCPUs (Intel Xeon).", "Our DFT code, r²SCAN single point (12 atoms, 560 k-points, spin-polarised): 1.8 min on 16 vCPUs (AMD EPYC).", "Together these used 2.1 vCPU-hours."]}}